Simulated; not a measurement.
{"material": "amorphous Hf₆₁Nb₃₉ oxide", "nominal_atomic_percent": {"Hf": 19.09, "Nb": 12.21, "O": 68.7}, "how_its_cells_were_made": "The learned potential PET-MAD-S 1.6 cooled 6 melts of about 99 atoms (starting temperature 3900 to 4500 K) at 85 to 99 K/ps, with its pressure corrected to DFT's, to 45% of their starting temperature, and then to 300 K in a few ps. VASP, in r²SCAN+rVV10 without spin, then relaxed each glass's atoms and volume at 0 K. Springs kept the hot anions from pairing. So fast a quench leaves more disorder than a real glass has, and the composition may really crystallise or unmix.", "cell": "Number 3 of 6. One cell's values scatter about the glass's.", "atoms_in_the_cell": {"Hf": 19, "Nb": 12, "O": 68}, "structure": {"method": "A learned potential's quench, last relaxed in r²SCAN+rVV10 by our DFT code.", "cubic_cell_side_angstrom": 10.66, "positions_angstrom": {"Hf": [[8.43, 1.59, 1.24], [9.74, 6.87, 9.17], [7.34, 6.29, 6.63], [4.08, 3.68, 4.05], [9.9, 5.24, 1.63], [8.84, 7.7, 4.2], [8.68, 8.82, 0.85], [1.98, 1.56, 6.08], [3.18, 9.08, 0.18], [9.97, 9.37, 6.64], [5.98, 9.63, 2.38], [7.22, 3.85, 4.29], [5.18, 7.83, 4.71], [5.65, 0.48, 5.5], [3.15, 0.78, 2.74], [1.95, 4.87, 6.93], [7.33, 4.19, 9.48], [9.06, 1.32, 4.57], [1.83, 6.65, 3.26]], "Nb": [[2.38, 6.0, 0.03], [3.39, 3.18, 0.46], [4.46, 3.16, 7.72], [6.4, 9.31, 9.23], [10.42, 4.63, 4.76], [4.47, 6.56, 8.19], [6.53, 6.17, 2.14], [2.5, 8.8, 6.03], [7.77, 1.16, 8.03], [0.42, 10.05, 3.57], [10.61, 3.36, 9.39], [0.75, 0.66, 0.2]], "O": [[3.76, 7.32, 9.85], [3.14, 7.79, 4.36], [8.49, 8.49, 9.49], [2.28, 10.36, 4.32], [1.28, 5.84, 5.29], [8.84, 2.83, 8.64], [10.21, 0.93, 2.88], [9.36, 0.26, 7.73], [7.96, 2.26, 3.1], [3.88, 4.28, 6.12], [4.33, 9.4, 5.94], [0.7, 1.64, 9.17], [5.66, 4.81, 3.2], [6.88, 4.48, 6.1], [9.19, 9.81, 4.61], [0.29, 4.73, 8.11], [2.99, 5.16, 3.41], [3.18, 5.14, 8.62], [6.55, 8.87, 0.47], [9.08, 3.25, 5.2], [6.36, 2.63, 8.15], [5.71, 2.56, 4.65], [6.95, 6.75, 4.5], [2.78, 2.15, 4.32], [4.29, 1.52, 6.66], [0.66, 8.61, 5.13], [4.24, 10.22, 1.4], [2.47, 2.86, 7.64], [10.17, 2.4, 0.55], [1.07, 6.67, 9.69], [0.18, 0.79, 5.43], [4.92, 0.34, 3.59], [3.97, 4.91, 0.67], [1.69, 9.98, 9.95], [2.86, 7.24, 7.15], [5.58, 4.94, 8.44], [10.56, 3.9, 3.07], [4.15, 2.63, 2.17], [10.37, 6.4, 3.41], [6.16, 7.55, 8.51], [5.28, 6.75, 6.4], [8.26, 5.73, 8.35], [1.72, 3.97, 10.38], [7.77, 7.77, 2.42], [0.96, 3.42, 5.8], [2.13, 1.76, 1.07], [7.53, 1.15, 5.9], [5.24, 7.63, 2.62], [1.9, 10.28, 6.98], [8.41, 8.12, 6.27], [7.3, 2.92, 0.34], [9.1, 5.87, 5.44], [9.63, 7.05, 0.61], [2.6, 7.54, 1.4], [4.24, 2.57, 9.61], [10.64, 7.98, 7.79], [6.45, 10.37, 7.54], [6.45, 9.36, 4.43], [9.45, 4.71, 10.35], [10.18, 8.72, 2.6], [4.63, 9.68, 9.48], [9.73, 10.53, 0.43], [6.73, 5.68, 0.4], [8.13, 5.11, 2.69], [1.59, 10.21, 1.89], [7.7, 10.5, 1.98], [7.44, 0.42, 9.74], [1.22, 5.59, 1.53]]}}, "density": {"method": "The volume that VASP's r²SCAN+rVV10 gave after the learned potential's quench.", "known_error": "It was 4% from the measured density (root mean square) in 45 oxide glasses and dense films.", "g_per_cm3": 7.67}, "thermal_conductivity": {"method": "Calculated by the harmonic theory of Allen and Feldman, in r²SCAN+rVV10 without spin, by our plane-wave PAW DFT code. That relaxed the cell's atoms again at its volume, to 0.003 eV/Å, and found its force constants by perturbation theory, at 500 eV and Γ. They were interpolated to 4×4×4 wavevectors, with the long-ranged forces of the Born charges. A mode's diffusivity sums its couplings to the others by the heat flux, and we gave that sum's delta function a Gaussian's standard deviation of 1.2 meV, which is four spacings of the lower half of the modes. The modes have Bose–Einstein statistics, and the structure is frozen at every temperature. Anharmonicity, the long free paths of sound waves, any electrons' heat and a film's interfaces are left out.", "known_error": "It usually reads low, and it failed its check on films. For about 55 bulk oxide glasses at room temperature, it gave a median 0.8 of the measured value, and 0.65 to 1.1 for eight in ten. About a quarter of those were measured as diffusivities, which we multiplied by our own heat capacities. For 19 oxide and nitride films the median was 0.8 too, but that range was 0.5 to 1.6, and it predicted the changes between one laboratory's films no better than assuming none. In–Zn and In–Ga–Zn oxides read 0.45 to 0.75, and no oxide of Hf or Zr could be checked. Other temperatures are nearly unchecked, and the cold values can be much lower still, as Si₃N₄'s was at 100 K.", "at_300_k_w_per_m_k": 0.819, "along_x_y_and_z_at_300_k_w_per_m_k": [0.853, 0.808, 0.796], "by_temperature_w_per_m_k": {"100 K": 0.385, "150 K": 0.54, "200 K": 0.662, "250 K": 0.753, "300 K": 0.819, "400 K": 0.903, "500 K": 0.951, "600 K": 0.98}}, "dielectric_response": {"method": "Perturbation theory in r²SCAN+rVV10 by our DFT code, on a shifted 2×2×2 mesh, with the ions' part from the harmonic modes at Γ. One soft mode can dominate that part in a cell.", "known_error": "These weren't themselves checked against measurements. In 356 oxide cells both constants were a median 2% above those of a method in VASP, whose static constant erred by about 25% against measured oxides. That one was 1.6 to 1.8 times too high for five of nine films with much La or Zr, and only 0.4 to 0.6 of the four highest measured constants, those of Nb₂O₅, SrTa₂O₆, LaLuO₃ and a bismuth borate.", "electronic_dielectric_constant": 4.81, "static_dielectric_constant": 30.1, "mean_born_charges_e": {"Hf": 5.23, "Nb": 6.06, "O": -2.53}}, "run_times": ["r²SCAN+rVV10 relaxation, perturbation theory with a field and Allen–Feldman sums in our DFT code (99 atoms): 799 s on 16 vCPUs (AMD EPYC)."]}